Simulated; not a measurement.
{"formula": "HgSO4", "space_group": "Pmn2_1", "property": "relaxed structure and ground state", "method": {"name": "revPBE", "program": "dft", "in_general": "The crystal is relaxed with density functional theory in a plane-wave PAW code, using revPBE, a GGA functional, with spin. DFT starts from a learned potential's guess (PET-MAD or PET-OMat) where that lies near the starting structure, and from the starting structure too where the guess goes far. A few collinear magnetic orders are tried wherever a moment survives, and the relaxation keeps the starting symmetry unless such an order lowers it. All this is at 0 K, for perfectly ordered crystals, without zero-point energy, spin–orbit coupling, a Hubbard U or long-range dispersion forces."}, "structure": {"cell": {"a": 6.409, "b": 6.157, "c": 5.647}, "sites": [["Hg", "2a", 0, 0.2667, 0], ["S", "2a", 0, 0.6602, 0.5451], ["O", "2a", 0, 0.4473, 0.4271], ["O", "2a", 0, 0.644, 0.8056], ["O", "4b", 0.1817, 0.806, 0.4595]], "relaxed_in": "revPBE", "starting_structure": "a measured one from the Crystallography Open Database", "before_relaxation": {"space_group": "Pmn2_1", "cell": {"a": 6.572, "b": 4.778, "c": 4.812}, "sites": [["Hg", "2a", 0, 0.1724, 0], ["S", "2a", 0, 0.6745, 0.4944], ["O", "2a", 0, 0.3709, 0.432], ["O", "2a", 0, 0.7124, 0.7893], ["O", "4b", 0.1791, 0.8104, 0.3561]]}}, "values": {"volume_Å3_per_atom": 18.57, "density_g_per_cm3": 4.42, "formation_energy_eV_per_atom": -0.829, "band_gap_eV": 1.99, "least_direct_gap_eV": 1.99, "magnetic_order": "none"}, "measured": ["The calculation began from the structure of COD 8103528 (Zeitschrift für Kristallographie 153, 121, 1980)."], "notes_on_the_results": {"notes": ["Relaxed HgSO₄: space group Pmn2_1, 12 atoms in the primitive cell, 18.57 Å³ per atom, 4.42 g/cm³", "Neighbours: Hg has 4 O (2 at 2.10, 1 at 2.57 and 1 at 2.66 Å, the nearest two 152° apart) [HgO₄, with angles of 91, 98, 101 and 152°]. S has 4 O (2 at 1.47 and 2 at 1.55 Å). O1 has 1 S at 1.47 Å and 1 Hg at 2.66 Å (S–O–Hg 142°). O2 has 1 S at 1.47 Å and 1 Hg at 2.57 Å (S–O–Hg 119°). O3 has 1 S at 1.55 Å and 1 Hg at 2.10 Å (S–O–Hg 125°).", "The strongest bonds, judged by their lengths, form chains, and the shortest contact between those is Hg–O at 2.57 Å.", "DFT ends in this structure from a learned potential's guess, which lay near the starting structure.", "Formation energy: −0.829 eV per atom, from fcc Hg (space group Fm-3m; revPBE puts this form 1 meV per atom lower than α-Hg), orthorhombic S₈ (space group Fddd) and O₂ molecules.", "Magnetism: no moments survive from a start with parallel spins.", "Band gap (revPBE): 1.99 eV, direct, at Γ."]}, "run_times": {"this_calculation": ["revPBE single point (12 atoms, 72 k-points, spin-polarised): 11 s on 4 vCPUs (AMD EPYC).", "revPBE relaxation, 2 runs (12 atoms): 10 s (48 k-points, 3 steps) and 33 s (72 k-points, 17 steps) on 4 vCPUs.", "revPBE relaxation (12 atoms, 180 k-points, 2 steps): 6 s on 16 vCPUs (AMD EPYC).", "revPBE single point with band energies, 2 runs (12 atoms, 48 k-points): 7 s (bands at 4 k-points) and 15 s (bands at 72 k-points) on 4 vCPUs (AMD EPYC).", "Together these used 6.7 vCPU-minutes."]}}